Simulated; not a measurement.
{"formula": "C12H17ClN4O", "space_group": "P-1", "property": "orbital make-up of the electronic states", "method": {"name": "r²SCAN+rVV10, with Löwdin's projections of the states", "program": "our DFT code", "known_error": "In our tests on 61 crystals, our DFT code and VASP agreed within 0.05 eV on a centre and 1 point on a share nine times in ten, but another choice of orbitals often changes a share by 10 to 60% of itself, and typically moves a centre by 0.1 eV, or by 0.3 for an early metal's d and 0.7 for a metal's p."}, "notes": ["Our DFT code projects the states on free atoms' orbitals, made orthogonal by Löwdin's method, and our own script averages over energy, so counts and shares are approximate.", "A shell's centre is the mean energy of the middle 80% of its filled states, over all its element's atoms, and its marks are the means around their 10% and 90% points. Its count includes its share of the bonds, so a formally empty shell has one too.", "What a shell has below the lowest energy that is counted, as in the 2s bands of N, O and F, is left out, so its count can be short.", "Energies are from the valence-band top, and states are counted down to −12 eV. A shell may have gaps between its marks, so its centre is a mean and needn't be a level. Weight in a distant band can pull a mark far out, and the centre too.", "The shares of the highest filled and the lowest empty state are means over any states that are degenerate with them. Those within 0.3 eV can differ, since a flatter band nearby can outweigh that state.", "The rest of the states lies in shells that aren't named, such as most elements' outer s, or in no orbital, as between the atoms.", "The remaining notes are on the crystal's structure and ground state.", "In a crystal of molecules, the gap in r²SCAN+rVV10 was typically 35 to 45% narrower than by G₀W₀ in our tests."], "structure": {"cell": {"a": 8.337, "b": 8.534, "c": 8.738, "alpha": 83.89, "beta": 84.55, "gamma": 91.01}, "sites": [["C", "2i", 0.0279, 0.2511, 0.0953], ["C", "2i", 0.085, 0.6321, 0.2927], ["C", "2i", 0.0809, 0.8111, 0.2872], ["C", "2i", 0.0962, 0.9838, 0.8057], ["C", "2i", 0.1487, 0.8669, 0.4295], ["C", "2i", 0.2156, 0.212, 0.6363], ["C", "2i", 0.2587, 0.5793, 0.2993], ["C", "2i", 0.2427, 0.7506, 0.855], ["C", "2i", 0.2513, 0.9164, 0.829], ["C", "2i", 0.3215, 0.8135, 0.4375], ["C", "2i", 0.3324, 0.6353, 0.4379], ["C", "2i", 0.3942, 1.0005, 0.8571], ["H", "2i", 0.0112, 0.5769, 0.3953], ["H", "2i", 0.0342, 0.5926, 0.1925], ["H", "2i", 0.0733, 0.8179, 0.5342], ["H", "2i", 0.157, 0.8628, 0.1849], ["H", "2i", 0.1474, 0.4447, 0.9819], ["H", "2i", 0.1436, 0.9952, 0.4226], ["H", "2i", 0.1723, 0.2639, 0.5288], ["H", "2i", 0.2558, 0.269, -0.0067], ["H", "2i", 0.2619, 0.4509, 0.3026], ["H", "2i", 0.269, 0.5772, 0.5455], ["H", "2i", 0.2673, 0.305, 0.6947], ["H", "2i", 0.3102, 0.1307, 0.6076], ["H", "2i", 0.3313, 0.6276, 0.1929], ["H", "2i", 0.3708, 0.8522, 0.5393], ["H", "2i", 0.3952, 0.8699, 0.3358], ["H", "2i", 0.4583, 0.6014, 0.4368], ["H", "2i", 0.5029, 0.9293, 0.8595], ["O", "2i", 0.4017, 0.1388, 0.8858], ["N", "2i", 0.0399, 0.0997, 0.1463], ["N", "2i", 0.0819, 0.1281, 0.7307], ["N", "2i", 0.1106, 0.6648, 0.8888], ["N", "2i", 0.1594, 0.3317, 0.0296], ["Cl", "2i", 0.4193, 0.6434, 0.8457]], "relaxed_in": "r²SCAN+rVV10", "starting_structure": "a measured one from the Crystallography Open Database"}, "values": {"filled_shells": {"C 2p": {"electrons_per_atom": 2.7, "centre_eV": -5.04, "lower_mark_eV": -9.3, "upper_mark_eV": -1.9}, "H 1s": {"electrons_per_atom": 0.7, "centre_eV": -5.16, "lower_mark_eV": -9.7, "upper_mark_eV": -2.0}, "O 2p": {"electrons_per_atom": 4.6, "centre_eV": -3.28, "lower_mark_eV": -6.8, "upper_mark_eV": -0.3}, "N 2p": {"electrons_per_atom": 3.7, "centre_eV": -4.43, "lower_mark_eV": -9.8, "upper_mark_eV": -0.4}, "Cl 3p": {"electrons_per_atom": 5.1, "centre_eV": -3.4, "lower_mark_eV": -6.8, "upper_mark_eV": -1.9}}, "shares_within_0.3_eV_of_the_valence_band_top_percent": {"N 2p": 45, "C 2p": 29, "O 2p": 17, "H 1s": 5, "Cl 3p": 1, "the rest": 2}, "shares_within_0.3_eV_of_the_conduction_band_bottom_percent": {"C 2p": 62, "O 2p": 15, "N 2p": 14, "Cl 3p": 2, "H 1s": 1, "the rest": 5}, "shares_of_the_highest_filled_state_percent": {"C 2p": 34, "N 2p": 32, "O 2p": 25, "H 1s": 5, "Cl 3p": 1, "the rest": 3}, "shares_of_the_lowest_empty_state_percent": {"C 2p": 63, "O 2p": 16, "N 2p": 14, "Cl 3p": 2, "H 1s": 1, "the rest": 5}}, "ground_state": {"method": "r²SCAN+rVV10", "program": "our DFT code", "energy_above_hull_meV_per_atom": 189, "magnetic_order": "none"}, "run_times": {"this_property": ["Our DFT code, r²SCAN+rVV10 single point with density of states (70 atoms, 3×3×3 k-mesh, 7×7×7 k-mesh for the density of states): 1.8 min on 16 vCPUs (AMD EPYC)."]}}